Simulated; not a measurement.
{"step": "Al(CH3CH(CH2)CH3)F2* → Al(CH3CH(CH2)CH3)F* + F*", "abbreviations": {"CH3CH(CH2)CH3": "isobutyl, C4H9"}, "face": "Al₃Ta(110)", "about": "Part of a network of reactions for the thermal atomic layer deposition of Al3Ta on itself. The slab was cut from the crystal at rev-vdW-DF2's lattice (a = 3.846, c = 8.550 Å), and is 8.1 Å thick, with its lowest 57% of atoms held and Al outermost. In rev-vdW-DF2 it had the lowest surface energy of 23 endings of 9 low-index faces that aren't polar, each in its smallest cell, at chemical potentials midway between those of the film's equilibria with its two neighbouring solids. In rev-vdW-DF2's tests of this slab with Cl, CO and an adatom, a finer k-mesh than the energies' moved an energy of adsorption by up to 0.01 eV (0.7%), a wider cell (where the site was the same) by 0.01 eV (0.6%), and more held layers by 0.04 eV (2.3%), where the percentages are of those energies' mean size.", "method": "Plane-wave PAW DFT in our DFT code. rev-vdW-DF2 made the structures and vibrations, from starts that learned potentials proposed, and r²SCAN+rVV10, optB88-vdW and RPBE are single points on those structures. optB88-vdW is close kin to rev-vdW-DF2, so their agreement shows little, and RPBE has no dispersion, so it binds large fragments too weakly. A star marks what is adsorbed. Each fragment is alone in its cell on a clean face, where a film that grows is crowded and rough. Energies are electronic, with no zero-point energy unless they say so. The slab is Al66Ta18, with its lowest 48 atoms held, in a cell of 1.40 nm² by 27.5 Å, with a dipole correction. Its k-mesh is 2×2 shifted for structures and 3×3 for energies, which are extrapolated from a Gaussian smearing of 0.2 eV. Each energy had a search for lower electronic states. rev-vdW-DF2's also tested for a magnet, and the other methods have spin only where it found one. Wavenumbers are with the slab held still, so by the reduced mass the stretch of a bond to one of its atoms is too low, by up to about half where that atom is much the lighter. Reactants and products are each at their lowest found, and apart, from runs that aren't among those timed here. Free molecules and solids were relaxed in rev-vdW-DF2 too, in cells and meshes of their own, and each method has one cutoff for them and the slab. Atoms count as bonded within 1.22 times the sum of their covalent radii plus 0.1 Å, and hollows of different stacking aren't told apart.", "search": "The learned potential PET-MAD began 18 scans and 40 guesses with the bonds half made, and refined the lowest, which it also tried at 24 other places. Another learned potential climbed from 32 copies of the lowest tops. DFT tried 3 of the lowest paths, and a lower one may exist. Moves between sites and conformers are taken to be faster than the step. One calculator jumped between all these structures, which is the likely cause of any warning on its trajectory's energy.", "known_errors": ["Against 15 barriers of small molecules on Ru, Rh, Ir and NiAl, derived from measurements (three are those of functionals that match molecular beams, one of them RPBE), the mean absolute error was 0.41 eV (46% of the mean size) in rev-vdW-DF2, 0.50 (55%) in r²SCAN+rVV10, 0.35 (39%) in optB88-vdW and 0.16 (18%) in RPBE. On average rev-vdW-DF2 put the 7 from the gas 0.56 eV (77%) too low, the 5 splittings on the surface 0.29 eV (31%) too low and the 3 recombinations 0.28 eV (22%) too high. In rev-vdW-DF2, 29 differences between them of over 0.2 eV (0.87 on average) were 58% off, and 86% had the right sign. So rev-vdW-DF2 missed our pass mark (0.2 eV and 25%, with differences under 50% off and 85% right in sign). RPBE met it. Trends between faces are barely tested. No measured case had a halogen, a precursor or a large ligand, or was on Mo or a silicide.", "In all 26 whole reactions that were checked against tabulated enthalpies (of metal halides, carbonyls and RuO₄), all four methods put the way from the gaseous precursor to the film too far uphill, by a mean 1.6 to 1.9 eV a molecule (47% to 57% of the mean size). Their spread doesn't show this error, and how it's shared among the steps is unknown.", "A random 162 steps were searched again on PET-MAD alone, about three times as hard and from another seed. In rev-vdW-DF2 its top was over 0.1 eV lower (about 14% of a typical barrier) in 24, and that much higher in 11. Only 10 of the lower ones were converged saddles that lead to the products, and those were at most 0.5 eV lower.", "As a test of the program alone, VASP made r²SCAN+rVV10 single points on the same structures for 1099 steps of smaller fragments without spin. Its barriers differed from our DFT code's by a mean 0.004 eV (0.6% of their mean size), and by at most 0.03."], "outcome": "The top is a saddle that was converged on DFT's forces, with a negative curvature along its mode. DFT relaxations from its two sides gave the structures before and after it. Those could stop at 0.05 eV/Å, so either may be a shelf and no true minimum.", "top_above_the_reactants_eV": {"rev-vdW-DF2": 0.75, "r²SCAN+rVV10": 0.87, "optB88-vdW": 0.76, "RPBE": 0.68, "range": "0.19 eV, 25% of their mean size (0.12 eV without RPBE)"}, "top_above_the_free_molecule_eV": {"rev-vdW-DF2": -1.51, "r²SCAN+rVV10": -1.67, "optB88-vdW": -1.54, "RPBE": -0.62, "range": "1.05 eV, 79% of their mean size (0.16 eV without RPBE)", "signs": "agree"}, "reaction_energy_eV": {"rev-vdW-DF2": 0.73, "r²SCAN+rVV10": 0.84, "optB88-vdW": 0.76, "RPBE": 0.66, "range": "0.18 eV, 24% of their mean size (0.11 eV without RPBE)", "signs": "agree"}, "rates": {"about": "By transition-state theory, at kT/h over the highest in free energy of the top and the two sides, with no tunnelling, diffusion or count of equivalent paths. Where two fragments meet, a constant is per site, and is to be multiplied by both coverages. The adsorbate's atoms vibrate harmonically on a rigid slab, with imaginary modes and those under 50 cm⁻¹ raised to that, which understates the entropy of what is loosely bound.", "°C": [200, 300, 400], "forward": {"rev-vdW-DF2_zero_point_change_to_the_top_eV": -0.01, "rev-vdW-DF2_prefactor_over_the_top_at_300_°C_per_s": "1.4e+13", "log10_rate_constant_per_s": {"rev-vdW-DF2": [5.3, 6.7, 7.7], "r²SCAN+rVV10": [4.0, 5.6, 6.8], "optB88-vdW": [5.1, 6.6, 7.6], "RPBE": [6.0, 7.3, 8.2], "range": [2.0, 1.7, 1.4], "range_without_RPBE": [1.3, 1.1, 0.9]}}, "backward": {"rev-vdW-DF2_zero_point_change_to_the_top_eV": 0.0, "rev-vdW-DF2_prefactor_over_the_top_at_300_°C_per_s": "4.1e+12", "log10_rate_constant_per_s": {"rev-vdW-DF2": [12.4, 12.4, 12.5], "r²SCAN+rVV10": [12.2, 12.3, 12.3], "optB88-vdW": [12.5, 12.6, 12.6], "RPBE": [12.4, 12.4, 12.5], "range": [0.3, 0.3, 0.3], "range_without_RPBE": [0.3, 0.3, 0.3]}}, "from_the_gas": {"about": "Of an ideal gas that is trapped at every collision, and then either leaves or takes this step, on 15 sites a nm².", "collisions_per_site_and_s_at_10_Pa": [7300.0, 6600.0, 6100.0], "log10_chance_per_collision": {"rev-vdW-DF2": [0.0, 0.0, 0.0], "r²SCAN+rVV10": [0.0, 0.0, 0.0], "optB88-vdW": [0.0, 0.0, 0.0], "RPBE": [0.0, -0.3, -0.8], "range": [0.0, 0.3, 0.8], "range_without_RPBE": [0.0, 0.0, 0.0]}}}, "in_rev-vdW-DF2": {"apart": {"Al(CH3CH(CH2)CH3)F2*": "Al to 2 Al and 1 Ta; F to 1 Al (×2)", "Al(CH3CH(CH2)CH3)F*": "Al to 3 Al and 1 Ta; F to 1 Al", "F*": "F to 2 Al"}, "along_the_path": {"before": {"eV_against_the_top_on_the_structures_mesh": -0.72, "parting_Al1–F15_Å": 1.86, "bonded": "Al to 4 Al and 1 Ta; F to 1 Al (×2)"}, "top": {"eV_against_the_top_on_the_structures_mesh": 0.0, "parting_Al1–F15_Å": 3.0, "bonded": "Al to 4 Al and 1 Ta; F to 2 Al; F to 1 Al"}, "after": {"eV_against_the_top_on_the_structures_mesh": -0.04, "parting_Al1–F15_Å": 3.35, "bonded": "Al to 4 Al and 1 Ta; F to 2 Al; F to 1 Al"}}, "at_the_top": {"bonds_to_the_slab_Å": {"Al1–Ta(s)": [2.69], "Al1–Al(s)": [2.79, 2.95, 3.0, 3.15], "F15–Al(s)": [1.81, 2.26], "F16–Al(s)": [1.9]}, "own_bonds_Å": {"Al1–C2": 1.97, "C2–C5": 1.54, "C5–C7": 1.53, "C5–C11": 1.53, "Al1–F16": 1.85}, "bader_charge_e": -1.23, "bader_charges_e": {"Al1": 1.43, "C2": -0.68, "C5": 0.07, "C7": 0.03, "C11": 0.02, "F15": -0.96, "F16": -0.97}, "work_function_eV": {"clean": 4.01, "with_it": 4.07}, "d_band_centre_of_the_bonded_atoms_when_clean_eV": 0.47, "largest_move_of_a_slab_atom_Å": 0.13, "wavenumbers_cm-1": "129i 23 40 63 80 103 122 131 175 199 216 236 269 305 353 369 413 421 461 640 657 797 892 925 935 988 1040 1138 1154 1175 1301 1308 1347 1365 1386 1420 1436 1446 1447 2822 2900 2905 2926 2946 2965 2991 2996 2998", "structure_Å": "Al1 0.00 0.00 1.46; C2 0.86 0.62 3.12; H3 0.28 0.34 4.01; H4 0.88 1.72 3.10; C5 2.31 0.08 3.25; H6 2.81 0.17 2.26; C7 3.13 0.89 4.25; H8 4.16 0.51 4.32; H9 3.18 1.95 3.95; H10 2.68 0.84 5.25; C11 2.30 -1.40 3.63; H12 1.71 -2.01 2.93; H13 1.85 -1.54 4.63; H14 3.32 -1.82 3.66; F15 -2.27 1.96 1.52; F16 -1.14 -1.40 1.87; Ta(s) 0.13 0.16 -1.22; Al(s) 1.52 -2.01 -0.07; Al(s) -1.26 2.35 0.07; Al(s) -1.32 -2.05 0.09; Al(s) 1.51 2.33 -0.03; Al(s) -3.96 2.30 0.05"}}, "notes": ["No barrier was sought between the gas and its adsorbed state."], "run_times": ["a search for a fragment's poses with the learned potential PET-MAD (100 atoms): 1,039 s on 16 vCPUs (AMD EPYC).", "a search for a step's saddles with the learned potential PET-MAD (100 atoms): 1,544 s on 16 vCPUs (Intel Xeon).", "rev-vdW-DF2 search for a saddle and its ends in our DFT code, with the learned potential PET-MAD choosing the steps (100 atoms): 2,103 s on 16 vCPUs (Intel Xeon).", "rev-vdW-DF2 relaxation of a slab in our DFT code (84 atoms): 35 s on 16 vCPUs (AMD EPYC).", "rev-vdW-DF2 single point on a slab in our DFT code, with a search for lower electronic states, 3 runs (84 to 100 atoms): 17 to 353 s each on 16 vCPUs (AMD EPYC, Intel Xeon).", "r²SCAN+rVV10 single point on a slab in our DFT code, with a search for lower electronic states, 2 runs (84 to 100 atoms): 101 to 167 s each on 16 vCPUs (AMD EPYC).", "optB88-vdW single point on a slab in our DFT code, with a search for lower electronic states, 2 runs (84 to 100 atoms): 38 to 114 s each on 16 vCPUs (AMD EPYC, Intel Xeon).", "RPBE single point on a slab in our DFT code, with a search for lower electronic states, 2 runs (84 to 100 atoms): 43 to 67 s each on 16 vCPUs (AMD EPYC, Intel Xeon).", "searches for saddles and their ends with a learned potential, and not DFT (100 atoms): 30 s on one shared H100.", "rev-vdW-DF2 force constants of an adsorbate by finite differences in our DFT code, 3 runs (100 atoms): 765 to 2,185 s each on 16 vCPUs (AMD EPYC, Intel Xeon)."]}